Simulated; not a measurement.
{"kind": "the pinning of a ferroelectric domain wall by a point defect", "material": "PbTiO₃", "phase": "the tetragonal perovskite (P4mm), whose non-polar parent is cubic", "condition": "a bulk crystal with a and b held at SrTiO₃'s measured lattice constant (doi:10.1007/s002690000103) and c relaxed, as in an epitaxial film", "wall": "180° wall on (100)", "defect": "Nb in place of Ti, with a charge of +1", "site": "at (0.5, 0.5, 0.5) of the non-polar parent's cell", "method": "Plane-wave PAW DFT at 0 K, with no applied field and no zero-point energy, in our DFT code, whose builds are named with the runs below. The main method is r²SCAN+rVV10, on whose forces the structures were relaxed. The periodic cell has 405 sites and two walls, and is 35 Å long. Its vectors are held at the clean cell's, midway through a step. The defect repeats every 11.7 Å along the wall, one to 145 Å², and every energy is for that area. A uniform background balances its charge, with no correction. Its images make a charged sheet, whose field can attract a wall that is more polarisable than a domain. One wall was put at 4 places, 3.9 Å apart. At each, the defect began on its own site, wherever the switching had carried that, and its diffusion wasn't searched. Deep in a domain the defect lies 9.7 Å or more from either wall. Each time DFT relaxed it, the learned potential PET-MAD then relaxed 11 shaken copies, and DFT tried the lowest other forms that it found, and those from the wall's other places, if any. A wall's stated distance leaves out any slide or lean of under a fifth of a step. At its lowest place, the host's moves and any empty site count from a clean cell whose wall lies only about there, which can shift them by 0.1 Å or more. A climbing elastic band joins each place to the next. It began on the clean wall's path, and on another too where PET-MAD found a lower one from other orders of the moving rows. The wall was held flat, so that all the rows of atoms in one plane reverse together, and PET-MAD proposed the band's steps. A wall that moves row by row meets lower barriers. The values in r²SCAN, PBEsol, LDA and HSE06 are single points on the main method's structures, which tend to agree better than separate relaxations would. In one test such points' barriers in the LDA and HSE06 changed by 15 mJ/m² with the cell's length, or about a fifth of a typical 180° wall's. Our DFT code's energies are on a shifted 2×2×1 k-mesh, at a cutoff of 540 eV (510 in HSE06). Its search for lower electronic states was on for each of those points, which were closed shells, without spin.", "numerical_checks": "For 55 cases in AlN, GaN and ZnO, a cell of 1.5 or 2 times the area, with longer columns, changed 54 bindings by 0.012 eV on average (7% of their mean size, and 0.15 eV at most, though some under 0.04 eV rose by half or more), and one by 0.22 eV, or 46% (GaN's N vacancy with a charge of +3, which took another form in the wider cell). But the barrier through the defect, less the clean wall's, fell in 46 of the 47 that have one, on average by about 100% of its mean size, and in nine enough to change its sign. For three defects in PbTiO₃, at 2.25 times the area, those two changes were 27% and 87%. For six at HfO₂'s Pbca wall, at twice the area, they were 7% and 104%, and for a charged vacancy the second changed sign. At another of HfO₂'s (010) walls three bindings fell by 8 to 38%, most for a charged vacancy that had held the wall partway through a step. So barriers, and such bindings, hold only for the cell that is named. Other walls of fluorites, and the niobates, hadn't been compared so. In 16 cases VASP's bindings on the same structures differed by 4% on average. Three times as many shaken copies changed none of 15 defects in AlN, HfO₂ and PbTiO₃ by over 1 meV, but shakes can miss a lower form altogether. Only fluorites can have had such starts, and the method says if they did. ", "series": ["The 180° wall on (100), in PbTiO₃, a bulk crystal with a and b held at SrTiO₃'s measured lattice constant (doi:10.1007/s002690000103) and c relaxed, as in an epitaxial film, with Nb in place of Ti, with a charge of +1, at (0.5, 0.5, 0.5) of the non-polar parent's cell, changing the cell's width", "The 180° wall on (100), in PbTiO₃, a bulk crystal with a and b held at SrTiO₃'s measured lattice constant (doi:10.1007/s002690000103) and c relaxed, as in an epitaxial film, with a defect at (0.5, 0.5, 0.5) of the non-polar parent's cell, in a supercell of 405 sites, changing the defect"], "lab_check": "No measured barrier or binding energy was found, nor any directly measured wall energy, so those are unchecked. The check on walls' widths was missed. In the main method PbTiO₃'s 90° wall has a width 2ξ of 3.5 Å, against 10 to 15 Å imaged at room temperature (65 to 77% less), and its energy of 70 mJ/m² is 40% above an estimate from those images (both as quoted in arXiv:cond-mat/0109257). Its 180° wall on SrTiO₃'s lattice goes from −90% to +90% in 1.4 cells, against 2 to 3 (arXiv:2209.01912). BaTiO₃'s 90° wall couldn't be compared, since its unstrained tetragonal phase is unstable at 0 K. PbTiO₃'s c/a is 1.086 in the main method and 1.167 in plain r²SCAN, against 1.064 at room temperature (2 and 10% more; doi:10.1107/S2052520616005114). Fe paired with an oxygen vacancy pins walls more than Nb does, as the hardening of PZT suggests (PMC5458888).", "frame": "The wall lies in the xy plane, with the domain A above it and B below, and a step moves it upwards, so that B grows. From the non-polar parent, A's cations are shifted against its anions towards +x, and B's towards −x, and at a 90° wall both towards +z as well. A row is a line of atoms along x.", "meanings": "The binding energy is how far the lowest of the wall's places lies below the defect deep in the domain that it prefers. It's about zero or negative for a defect that repels the wall. The highest climb is the largest rise from any place to a later one as the wall passes, where steps beyond those calculated are taken to have the clean barrier.", "binding_energy_eV": {"r²SCAN+rVV10": 0.034, "r²SCAN": 0.034, "PBEsol": 0.031, "LDA": 0.031, "HSE06": 0.037}, "energy_deep_in_B_less_that_deep_in_A_eV": {"r²SCAN+rVV10": 0.0, "r²SCAN": 0.0, "PBEsol": 0.001, "LDA": 0.001, "HSE06": 0.0}, "clean_wall's_barrier_eV": {"r²SCAN+rVV10": 0.753, "r²SCAN": 0.783, "PBEsol": 0.756, "LDA": 0.849, "HSE06": 0.934}, "barrier_of_the_step_through_the_defect_upwards_and_downwards_eV": {"r²SCAN+rVV10": [0.733, 0.733], "r²SCAN": [0.761, 0.76], "PBEsol": [0.719, 0.719], "LDA": [0.79, 0.791], "HSE06": [0.902, 0.902]}, "highest_climb_to_pass_the_defect_upwards_and_downwards_eV": {"r²SCAN+rVV10": [0.787, 0.787], "r²SCAN": [0.817, 0.817], "PBEsol": [0.787, 0.787], "LDA": [0.882, 0.88], "HSE06": [0.972, 0.972]}, "agreement": "The methods agree on the sign of the defect's binding energy to the wall, and span 16% of the largest value. The methods agree on the sign of the barrier of the step through the defect, as the mean of its two directions, less the clean wall's, and span 66% of the largest value. The methods agree on the sign of the highest climb to pass the defect, in the harder direction, less the clean wall's barrier, and span 16% of the largest value.", "as_the_wall_passes": {"states": ["defect deep in A", "wall 5.9 Å below the defect", "top of band 1", "wall 1.9 Å below the defect", "top of band 2", "wall 2.0 Å above the defect", "top of band 3", "wall 5.9 Å above the defect", "defect deep in B"], "energies_eV": {"r²SCAN+rVV10": [0.0, -0.003, 0.696, -0.034, 0.699, -0.034, 0.696, -0.003, 0.0], "r²SCAN": [0.0, -0.004, 0.723, -0.034, 0.727, -0.034, 0.723, -0.003, 0.0], "PBEsol": [0.0, -0.002, 0.693, -0.031, 0.688, -0.031, 0.693, -0.002, 0.001], "LDA": [0.0, -0.004, 0.762, -0.03, 0.76, -0.031, 0.762, -0.001, 0.001], "HSE06": [0.0, -0.006, 0.858, -0.037, 0.865, -0.037, 0.858, -0.005, 0.0]}}, "in_r²SCAN+rVV10": {"clean_wall_energy_mJ_per_m2": 177, "single_domain": {"lattice_Å": {"a": 3.905, "c": 4.133}, "tensile_stress_GPa": {"a": 1.4, "c": 0.0}, "change_of_polarisation_as_the_wall_passes_by_Berry_phases_µC_per_cm2": 180.6}, "deep_in_A": {"Nb in place of Ti": {"distances_to_the_nearest_counter_ions_Å": [1.83, 1.98, 1.98, 1.98, 1.99, 2.29], "Bader_charge": 2.83}, "furthest_move_of_a_host_atom": "Pb, by 0.11 Å"}, "deep_in_B": {"Nb in place of Ti": {"distances_to_the_nearest_counter_ions_Å": [1.83, 1.98, 1.98, 1.98, 1.98, 2.29], "Bader_charge": 2.83}, "furthest_move_of_a_host_atom": "Pb, by 0.11 Å"}, "at_the_lowest_of_the_wall's_places": {"Nb in place of Ti": {"distances_to_the_nearest_counter_ions_Å": [1.87, 1.93, 1.94, 2.02, 2.02, 2.26], "Bader_charge": 2.84}, "furthest_move_of_a_host_atom": "Pb, by 0.19 Å"}}, "from_the_last_filled_level_to_the_first_empty_one_on_the_k-mesh_deep_in_A_deep_in_B_and_at_the_lowest_place_eV": {"r²SCAN+rVV10": [2.44, 2.44, 2.43], "HSE06": [3.32, 3.32, 3.3], "with_the_walls_and_no_defect": {"r²SCAN+rVV10": 2.45, "HSE06": 3.34}}, "structure_in_r²SCAN+rVV10": {"about": "The atoms within 3.9 Å of the defect at the lowest of the wall's places, in Å from it.", "atoms": ["Nb 0.000 0.000 0.000", "O 1.866 -0.057 0.014", "O -0.230 1.920 0.058", "O -0.106 -0.084 -1.938", "O -0.275 -0.052 1.996", "O -0.231 -2.009 0.061", "O -2.260 -0.045 0.003", "Pb -1.876 -2.008 2.034", "Pb 2.046 -1.862 -2.022", "Pb -1.885 2.007 2.039", "Pb 1.989 2.152 -1.980", "Pb -2.322 -1.852 -2.036", "Pb 2.305 1.973 2.001", "Pb 2.312 -1.978 2.002", "Pb -2.270 2.127 -1.995"]}, "run_times": ["r²SCAN+rVV10 relaxation of the unit cell in our DFT code, with starts or steps proposed by the learned potential PET-MAD, and its Berry phases, 2 runs (5 atoms): 31 to 37 s each on 8 vCPUs (AMD EPYC).", "r²SCAN+rVV10 relaxations and elastic bands of a clean wall in our DFT code, with starts or steps proposed by the learned potential PET-MAD (45 atoms): 1,074 s on 8 vCPUs (AMD EPYC).", "r²SCAN+rVV10 single points in our DFT code, with a search for lower electronic states (45 atoms): 263 s on 8 vCPUs (AMD EPYC).", "r²SCAN+rVV10 relaxations and elastic bands of the clean wall in the defect's cell, in our DFT code, with starts or steps proposed by the learned potential PET-MAD (405 atoms): 10,430 s on 60 vCPUs (Intel Xeon).", "r²SCAN+rVV10 relaxations of the defect with the wall at one place, in our DFT code, with starts or steps proposed by the learned potential PET-MAD, 6 runs (405 atoms): 575 to 1,556 s each on 32 vCPUs (AMD EPYC, Intel Xeon).", "r²SCAN+rVV10 relaxations in our DFT code, where the defect's forms at the wall's places differed, from each other's: 9 s on 32 vCPUs (Intel Xeon).", "r²SCAN+rVV10 elastic bands of one step of the wall, in our DFT code, with starts or steps proposed by the learned potential PET-MAD, 3 runs (405 atoms): 3,003 to 3,294 s each on 32 vCPUs (AMD EPYC).", "r²SCAN+rVV10 single points in our DFT code, with a search for lower electronic states, 2 runs (405 atoms): 2,430 to 4,869 s each on 32 vCPUs (AMD EPYC).", "r²SCAN single points in our DFT code, with a search for lower electronic states, 2 runs (405 atoms): 2,519 to 4,780 s each on 32 vCPUs (AMD EPYC).", "PBEsol single points in our DFT code, with a search for lower electronic states, 2 runs (405 atoms): 836 to 1,104 s each on 32 vCPUs (AMD EPYC).", "LDA single points in our DFT code, with a search for lower electronic states, 2 runs (405 atoms): 581 to 1,024 s each on 32 vCPUs (AMD EPYC).", "HSE06 single points in our DFT code, with a search for lower electronic states, 2 runs (405 atoms): 487 to 864 s each on one H200."]}